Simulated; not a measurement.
{"series": "on hydroxylated α-Al₂O₃(0001), with 15.3 bridging OH per nm²: NiL₂ binds at O–H and loses L as HL", "what_changes": "the ligand L", "about": "These values are gathered from the members' own records, and the series may have further members that aren't given here. A pair of members is compared in the methods that have both. The methods disagree on it if two put it in opposite orders, each by more than any stated margin, and it's otherwise too close to tell if one is within that margin. Signs are counted likewise. A percentage is null where the mean size is within the margin. Agreement between methods doesn't show that they're right.", "quantities": [{"quantity": "the barrier from the lowest earlier minimum on the surface to the saddle, in eV", "methods_and_checks": ["Plane-wave PAW DFT on slabs in the DFT code, with no zero-point terms. A learned potential proposed the structures, r²SCAN+rVV10 converged them, and any other method is a single point on those. This sort of step missed our check against measurements. Against 4 measured apparent activation energies, of silanes with silica's OH and of water with Al–CH₃, with zero-point terms added, r²SCAN+rVV10 was off by 0.27 eV on average (31% of their mean size), and too low in 2. On the same structures the error was 0.26 eV (30%) in HSE06-D3(BJ), 0.28 eV (33%) in rev-vdW-DF2, 0.48 eV (56%) in RPBE. Of 5 differences over 0.3 eV between those cases, r²SCAN+rVV10 had the right sign in 3, and was off by 0.45 eV (55%) on average. One reference was measured in supercritical CO₂, and one is our slope through two measured rates. No barrier of a metal precursor, or on a nitride, was checked. As a rough test of energies, one molecule's ligand exchanges in r²SCAN+rVV10 released this share of a whole cycle's measured heat, which includes the film's condensation: 72% for Al₂O₃. RPBE has no dispersion term, so can put a state that dispersion binds, as it does a large adsorbed molecule, far too high. The methods' agreement is therefore also counted without it."], "members": [{"member": "Cp", "r²SCAN+rVV10": 1.97, "HSE06-D3(BJ)": 1.79, "rev-vdW-DF2": 1.92, "RPBE": 2.11, "ωB97M-V": 1.92}, {"member": "acac", "note": "Its own record lists a doubt.", "r²SCAN+rVV10": 0.95, "HSE06-D3(BJ)": 0.83, "rev-vdW-DF2": 1.71, "RPBE": 1.63, "ωB97M-V": 0.75}, {"member": "iPr-amd", "note": "Its own record lists a doubt. Its path starts with a bond already parted, so its barrier may be only a later part's. Its largest rise ends at a product far above its lowest.", "r²SCAN+rVV10": 0.6, "HSE06-D3(BJ)": 0.52, "rev-vdW-DF2": 1.36, "RPBE": 1.62, "ωB97M-V": 0.49}], "agreement": {"margin": 0.03, "all methods but RPBE": {"on_each_member's_sign": {"agree": 3, "disagree": 0}, "on_each_pair's_order": {"agree": 3, "disagree": 0}}, "all methods": {"on_each_member's_sign": {"agree": 3, "disagree": 0}, "on_each_pair's_order": {"agree": 2, "disagree": 0, "too_close_to_tell": 1}}, "HSE06-D3(BJ) against r²SCAN+rVV10": {"on_each_member's_sign": {"agree": 3, "disagree": 0}, "on_each_pair's_order": {"agree": 3, "disagree": 0}, "mean_difference": -0.127, "mean_absolute_difference_as_percent_of_the_mean_size": 10.8, "mean_absolute_difference_in_changes_between_members_as_percent_of_their_mean_size": 7.3}, "rev-vdW-DF2 against r²SCAN+rVV10": {"on_each_member's_sign": {"agree": 3, "disagree": 0}, "on_each_pair's_order": {"agree": 3, "disagree": 0}, "mean_difference": 0.49, "mean_absolute_difference_as_percent_of_the_mean_size": 44.6, "mean_absolute_difference_in_changes_between_members_as_percent_of_their_mean_size": 59.1}, "ωB97M-V against r²SCAN+rVV10": {"on_each_member's_sign": {"agree": 3, "disagree": 0}, "on_each_pair's_order": {"agree": 3, "disagree": 0}, "mean_difference": -0.12, "mean_absolute_difference_as_percent_of_the_mean_size": 10.2, "mean_absolute_difference_in_changes_between_members_as_percent_of_their_mean_size": 10.9}, "RPBE against r²SCAN+rVV10": {"on_each_member's_sign": {"agree": 3, "disagree": 0}, "on_each_pair's_order": {"agree": 2, "disagree": 0, "too_close_to_tell": 1}, "mean_difference": 0.613, "mean_absolute_difference_as_percent_of_the_mean_size": 52.3, "mean_absolute_difference_in_changes_between_members_as_percent_of_their_mean_size": 64.2}}}, {"quantity": "the largest rise on the whole way from the reactants to the products, any desorption included, in eV", "methods_and_checks": ["Plane-wave PAW DFT on slabs in the DFT code, with no zero-point terms. A learned potential proposed the structures, r²SCAN+rVV10 converged them, and any other method is a single point on those. This sort of step missed our check against measurements. Against 4 measured apparent activation energies, of silanes with silica's OH and of water with Al–CH₃, with zero-point terms added, r²SCAN+rVV10 was off by 0.27 eV on average (31% of their mean size), and too low in 2. On the same structures the error was 0.26 eV (30%) in HSE06-D3(BJ), 0.28 eV (33%) in rev-vdW-DF2, 0.48 eV (56%) in RPBE. Of 5 differences over 0.3 eV between those cases, r²SCAN+rVV10 had the right sign in 3, and was off by 0.45 eV (55%) on average. One reference was measured in supercritical CO₂, and one is our slope through two measured rates. No barrier of a metal precursor, or on a nitride, was checked. As a rough test of energies, one molecule's ligand exchanges in r²SCAN+rVV10 released this share of a whole cycle's measured heat, which includes the film's condensation: 72% for Al₂O₃. RPBE has no dispersion term, so can put a state that dispersion binds, as it does a large adsorbed molecule, far too high. The methods' agreement is therefore also counted without it."], "members": [{"member": "Cp", "r²SCAN+rVV10": 1.97, "HSE06-D3(BJ)": 1.79, "rev-vdW-DF2": 2.03, "RPBE": 2.34, "ωB97M-V": 1.92}, {"member": "acac", "note": "Its own record lists a doubt.", "r²SCAN+rVV10": 1.83, "HSE06-D3(BJ)": 1.6, "rev-vdW-DF2": 2.33, "RPBE": 2.18, "ωB97M-V": 1.67}, {"member": "iPr-amd", "note": "Its own record lists a doubt. Its path starts with a bond already parted, so its barrier may be only a later part's. Its largest rise ends at a product far above its lowest.", "r²SCAN+rVV10": 1.33, "HSE06-D3(BJ)": 1.21, "rev-vdW-DF2": 1.89, "RPBE": 2.71, "ωB97M-V": 1.35}], "agreement": {"margin": 0.03, "all methods but RPBE": {"on_each_member's_sign": {"agree": 3, "disagree": 0}, "on_each_pair's_order": {"agree": 2, "disagree": 1}}, "all methods": {"on_each_member's_sign": {"agree": 3, "disagree": 0}, "on_each_pair's_order": {"agree": 0, "disagree": 3}}, "HSE06-D3(BJ) against r²SCAN+rVV10": {"on_each_member's_sign": {"agree": 3, "disagree": 0}, "on_each_pair's_order": {"agree": 3, "disagree": 0}, "mean_difference": -0.177, "mean_absolute_difference_as_percent_of_the_mean_size": 10.3, "mean_absolute_difference_in_changes_between_members_as_percent_of_their_mean_size": 17.2}, "rev-vdW-DF2 against r²SCAN+rVV10": {"on_each_member's_sign": {"agree": 3, "disagree": 0}, "on_each_pair's_order": {"agree": 2, "disagree": 1}, "mean_difference": 0.373, "mean_absolute_difference_as_percent_of_the_mean_size": 21.8, "mean_absolute_difference_in_changes_between_members_as_percent_of_their_mean_size": 78.1}, "ωB97M-V against r²SCAN+rVV10": {"on_each_member's_sign": {"agree": 3, "disagree": 0}, "on_each_pair's_order": {"agree": 3, "disagree": 0}, "mean_difference": -0.0633, "mean_absolute_difference_as_percent_of_the_mean_size": 4.5, "mean_absolute_difference_in_changes_between_members_as_percent_of_their_mean_size": 28.1}, "RPBE against r²SCAN+rVV10": {"on_each_member's_sign": {"agree": 3, "disagree": 0}, "on_each_pair's_order": {"agree": 1, "disagree": 2}, "mean_difference": 0.7, "mean_absolute_difference_as_percent_of_the_mean_size": 40.9, "mean_absolute_difference_in_changes_between_members_as_percent_of_their_mean_size": 160.9}}}, {"quantity": "the saddle's energy from the gas, in eV", "methods_and_checks": ["Plane-wave PAW DFT on slabs in the DFT code, with no zero-point terms. A learned potential proposed the structures, r²SCAN+rVV10 converged them, and any other method is a single point on those. This sort of step missed our check against measurements. Against 4 measured apparent activation energies, of silanes with silica's OH and of water with Al–CH₃, with zero-point terms added, r²SCAN+rVV10 was off by 0.27 eV on average (31% of their mean size), and too low in 2. On the same structures the error was 0.26 eV (30%) in HSE06-D3(BJ), 0.28 eV (33%) in rev-vdW-DF2, 0.48 eV (56%) in RPBE. Of 5 differences over 0.3 eV between those cases, r²SCAN+rVV10 had the right sign in 3, and was off by 0.45 eV (55%) on average. One reference was measured in supercritical CO₂, and one is our slope through two measured rates. No barrier of a metal precursor, or on a nitride, was checked. As a rough test of energies, one molecule's ligand exchanges in r²SCAN+rVV10 released this share of a whole cycle's measured heat, which includes the film's condensation: 72% for Al₂O₃. RPBE has no dispersion term, so can put a state that dispersion binds, as it does a large adsorbed molecule, far too high. The methods' agreement is therefore also counted without it."], "members": [{"member": "Cp", "r²SCAN+rVV10": 1.22, "HSE06-D3(BJ)": 0.96, "rev-vdW-DF2": 1.28, "RPBE": 2.34, "ωB97M-V": 1.1}, {"member": "acac", "note": "Its own record lists a doubt.", "r²SCAN+rVV10": -0.69, "HSE06-D3(BJ)": -1.02, "rev-vdW-DF2": 0.29, "RPBE": 2.18, "ωB97M-V": -1.04}, {"member": "iPr-amd", "note": "Its own record lists a doubt. Its path starts with a bond already parted, so its barrier may be only a later part's. Its largest rise ends at a product far above its lowest.", "r²SCAN+rVV10": -0.88, "HSE06-D3(BJ)": -0.91, "rev-vdW-DF2": -0.46, "RPBE": 2.71, "ωB97M-V": -1.02}], "agreement": {"margin": 0.03, "all methods but RPBE": {"on_each_member's_sign": {"agree": 2, "disagree": 1}, "on_each_pair's_order": {"agree": 2, "disagree": 1}}, "all methods": {"on_each_member's_sign": {"agree": 1, "disagree": 2}, "on_each_pair's_order": {"agree": 1, "disagree": 2}}, "HSE06-D3(BJ) against r²SCAN+rVV10": {"on_each_member's_sign": {"agree": 3, "disagree": 0}, "on_each_pair's_order": {"agree": 2, "disagree": 1}, "mean_difference": -0.207, "mean_absolute_difference_as_percent_of_the_mean_size": 22.2, "mean_absolute_difference_in_changes_between_members_as_percent_of_their_mean_size": 14.3}, "rev-vdW-DF2 against r²SCAN+rVV10": {"on_each_member's_sign": {"agree": 2, "disagree": 1}, "on_each_pair's_order": {"agree": 3, "disagree": 0}, "mean_difference": 0.487, "mean_absolute_difference_as_percent_of_the_mean_size": 52.3, "mean_absolute_difference_in_changes_between_members_as_percent_of_their_mean_size": 43.8}, "ωB97M-V against r²SCAN+rVV10": {"on_each_member's_sign": {"agree": 3, "disagree": 0}, "on_each_pair's_order": {"agree": 2, "disagree": 0, "too_close_to_tell": 1}, "mean_difference": -0.203, "mean_absolute_difference_as_percent_of_the_mean_size": 21.9, "mean_absolute_difference_in_changes_between_members_as_percent_of_their_mean_size": 11.0}, "RPBE against r²SCAN+rVV10": {"on_each_member's_sign": {"agree": 1, "disagree": 2}, "on_each_pair's_order": {"agree": 1, "disagree": 2}, "mean_difference": 2.53, "mean_absolute_difference_as_percent_of_the_mean_size": 271.7, "mean_absolute_difference_in_changes_between_members_as_percent_of_their_mean_size": 117.6}}}, {"quantity": "the adsorption energy, in eV", "methods_and_checks": ["Plane-wave PAW DFT on slabs in the DFT code, with no zero-point terms. A learned potential proposed the structures, r²SCAN+rVV10 converged them, and any other method is a single point on those. This sort of step missed our check against measurements. Against 4 measured apparent activation energies, of silanes with silica's OH and of water with Al–CH₃, with zero-point terms added, r²SCAN+rVV10 was off by 0.27 eV on average (31% of their mean size), and too low in 2. On the same structures the error was 0.26 eV (30%) in HSE06-D3(BJ), 0.28 eV (33%) in rev-vdW-DF2, 0.48 eV (56%) in RPBE. Of 5 differences over 0.3 eV between those cases, r²SCAN+rVV10 had the right sign in 3, and was off by 0.45 eV (55%) on average. One reference was measured in supercritical CO₂, and one is our slope through two measured rates. No barrier of a metal precursor, or on a nitride, was checked. As a rough test of energies, one molecule's ligand exchanges in r²SCAN+rVV10 released this share of a whole cycle's measured heat, which includes the film's condensation: 72% for Al₂O₃. RPBE has no dispersion term, so can put a state that dispersion binds, as it does a large adsorbed molecule, far too high. The methods' agreement is therefore also counted without it."], "members": [{"member": "Cp", "r²SCAN+rVV10": -0.75, "HSE06-D3(BJ)": -0.83, "rev-vdW-DF2": -0.64, "RPBE": 0.23, "ωB97M-V": -0.82}, {"member": "acac", "note": "Its own record lists a doubt.", "r²SCAN+rVV10": -1.64, "HSE06-D3(BJ)": -1.85, "rev-vdW-DF2": -1.42, "RPBE": 0.56, "ωB97M-V": -1.79}, {"member": "iPr-amd", "note": "Its own record lists a doubt. Its path starts with a bond already parted, so its barrier may be only a later part's. Its largest rise ends at a product far above its lowest.", "r²SCAN+rVV10": -1.48, "HSE06-D3(BJ)": -1.44, "rev-vdW-DF2": -1.82, "RPBE": 1.08, "ωB97M-V": -1.51}], "agreement": {"margin": 0.03, "all methods but RPBE": {"on_each_member's_sign": {"agree": 3, "disagree": 0}, "on_each_pair's_order": {"agree": 2, "disagree": 1}}, "all methods": {"on_each_member's_sign": {"agree": 0, "disagree": 3}, "on_each_pair's_order": {"agree": 0, "disagree": 3}}, "HSE06-D3(BJ) against r²SCAN+rVV10": {"on_each_member's_sign": {"agree": 3, "disagree": 0}, "on_each_pair's_order": {"agree": 3, "disagree": 0}, "mean_difference": -0.0833, "mean_absolute_difference_as_percent_of_the_mean_size": 8.5, "mean_absolute_difference_in_changes_between_members_as_percent_of_their_mean_size": 28.1}, "rev-vdW-DF2 against r²SCAN+rVV10": {"on_each_member's_sign": {"agree": 3, "disagree": 0}, "on_each_pair's_order": {"agree": 2, "disagree": 1}, "mean_difference": -0.00333, "mean_absolute_difference_as_percent_of_the_mean_size": 17.3, "mean_absolute_difference_in_changes_between_members_as_percent_of_their_mean_size": 62.9}, "ωB97M-V against r²SCAN+rVV10": {"on_each_member's_sign": {"agree": 3, "disagree": 0}, "on_each_pair's_order": {"agree": 3, "disagree": 0}, "mean_difference": -0.0833, "mean_absolute_difference_as_percent_of_the_mean_size": 6.5, "mean_absolute_difference_in_changes_between_members_as_percent_of_their_mean_size": 13.5}, "RPBE against r²SCAN+rVV10": {"on_each_member's_sign": {"agree": 0, "disagree": 3}, "on_each_pair's_order": {"agree": 1, "disagree": 2}, "mean_difference": 1.91, "mean_absolute_difference_as_percent_of_the_mean_size": 148.3, "mean_absolute_difference_in_changes_between_members_as_percent_of_their_mean_size": 177.5}}}, {"quantity": "the reaction energy, in eV", "methods_and_checks": ["Plane-wave PAW DFT on slabs in the DFT code, with no zero-point terms. A learned potential proposed the structures, r²SCAN+rVV10 converged them, and any other method is a single point on those. This sort of step missed our check against measurements. Against 4 measured apparent activation energies, of silanes with silica's OH and of water with Al–CH₃, with zero-point terms added, r²SCAN+rVV10 was off by 0.27 eV on average (31% of their mean size), and too low in 2. On the same structures the error was 0.26 eV (30%) in HSE06-D3(BJ), 0.28 eV (33%) in rev-vdW-DF2, 0.48 eV (56%) in RPBE. Of 5 differences over 0.3 eV between those cases, r²SCAN+rVV10 had the right sign in 3, and was off by 0.45 eV (55%) on average. One reference was measured in supercritical CO₂, and one is our slope through two measured rates. No barrier of a metal precursor, or on a nitride, was checked. As a rough test of energies, one molecule's ligand exchanges in r²SCAN+rVV10 released this share of a whole cycle's measured heat, which includes the film's condensation: 72% for Al₂O₃. RPBE has no dispersion term, so can put a state that dispersion binds, as it does a large adsorbed molecule, far too high. The methods' agreement is therefore also counted without it."], "members": [{"member": "Cp", "r²SCAN+rVV10": 0.23, "HSE06-D3(BJ)": -0.03, "rev-vdW-DF2": 0.47, "RPBE": 0.88, "ωB97M-V": 0.0}, {"member": "acac", "note": "Its own record lists a doubt.", "r²SCAN+rVV10": 0.0, "HSE06-D3(BJ)": -0.43, "rev-vdW-DF2": 0.72, "RPBE": 1.36, "ωB97M-V": -0.32}, {"member": "iPr-amd", "note": "Its own record lists a doubt. Its path starts with a bond already parted, so its barrier may be only a later part's. Its largest rise ends at a product far above its lowest.", "r²SCAN+rVV10": -0.68, "HSE06-D3(BJ)": -0.82, "rev-vdW-DF2": -0.27, "RPBE": 0.75, "ωB97M-V": -0.84}], "agreement": {"margin": 0.03, "all methods but RPBE": {"on_each_member's_sign": {"agree": 1, "disagree": 1, "too_close_to_tell": 1}, "on_each_pair's_order": {"agree": 2, "disagree": 1}}, "all methods": {"on_each_member's_sign": {"agree": 0, "disagree": 2, "too_close_to_tell": 1}, "on_each_pair's_order": {"agree": 2, "disagree": 1}}, "HSE06-D3(BJ) against r²SCAN+rVV10": {"on_each_member's_sign": {"agree": 1, "disagree": 0, "too_close_to_tell": 2}, "on_each_pair's_order": {"agree": 3, "disagree": 0}, "mean_difference": -0.277, "mean_absolute_difference_as_percent_of_the_mean_size": 91.2, "mean_absolute_difference_in_changes_between_members_as_percent_of_their_mean_size": 31.9}, "rev-vdW-DF2 against r²SCAN+rVV10": {"on_each_member's_sign": {"agree": 2, "disagree": 0, "too_close_to_tell": 1}, "on_each_pair's_order": {"agree": 2, "disagree": 1}, "mean_difference": 0.457, "mean_absolute_difference_as_percent_of_the_mean_size": 150.5, "mean_absolute_difference_in_changes_between_members_as_percent_of_their_mean_size": 52.7}, "ωB97M-V against r²SCAN+rVV10": {"on_each_member's_sign": {"agree": 1, "disagree": 0, "too_close_to_tell": 2}, "on_each_pair's_order": {"agree": 3, "disagree": 0}, "mean_difference": -0.237, "mean_absolute_difference_as_percent_of_the_mean_size": 78.0, "mean_absolute_difference_in_changes_between_members_as_percent_of_their_mean_size": 17.6}, "RPBE against r²SCAN+rVV10": {"on_each_member's_sign": {"agree": 1, "disagree": 1, "too_close_to_tell": 1}, "on_each_pair's_order": {"agree": 2, "disagree": 1}, "mean_difference": 1.15, "mean_absolute_difference_as_percent_of_the_mean_size": 378.0, "mean_absolute_difference_in_changes_between_members_as_percent_of_their_mean_size": 85.7}}}]}